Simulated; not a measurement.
{"formula": "Na2CrMoO4", "space_group": "P2/m", "property": "Bader charges", "method": {"name": "r²SCAN+U (U = 1 eV on Cr and 2.7 eV on Mo), with Bader's analysis of the density", "program": "our DFT code", "known_error": "In our tests on over 100 crystals, our DFT code's and VASP's mean charges of an element differed by 0.01 e in the median, and by about 0.3 e at most, in perchlorates, where our DFT code's match a calculation with all the electrons."}, "notes": ["A Bader charge is not an oxidation state: in a salt it's usually smaller, and in an alloy it also counts how the atoms share the space.", "Our own script averages the atoms' charges, and gives any maximum of the density on a bond between two like atoms of a non-metal or metalloid to those atoms.", "The remaining notes are on the crystal's structure and ground state.", "The gap in r²SCAN+U may be too narrow, but a U on Mo or W can also open a gap in a crystal that is really a metal.", "r²SCAN+U can choose the wrong magnetic order, or give one to a crystal that really has none."], "caution": "The crystal's structure or ground state is in some doubt; see the notes after the results.", "values": {"mean_charges_e": {"Na": 0.87, "Cr": 1.82, "Mo": 1.86, "O": -1.35}, "mean_basin_volumes_Å3": {"Na": 7.6, "Cr": 8.0, "Mo": 12.4, "O": 13.0}}, "structure": {"cell": {"a": 5.397, "b": 3.039, "c": 5.622, "beta": 108.11}, "sites": [["Na", "1a", 0, 0, 0], ["Na", "1e", 0.5, 0.5, 0], ["Cr", "1f", 0, 0.5, 0.5], ["Mo", "1g", 0.5, 0, 0.5], ["O", "2m", 0.2213, 0, 0.7004], ["O", "2n", 0.2457, 0.5, 0.2908]], "relaxed_in": "r²SCAN+U (U = 1 eV on Cr and 2.7 eV on Mo)", "starting_structure": "a calculated one from the Alexandria database"}, "ground_state": {"method": "r²SCAN+U", "program": "our DFT code", "energy_above_hull_meV_per_atom": 13, "magnetic_order": "antiferromagnetic"}, "notes_on_the_results": {"notes": ["The remaining notes are on the crystal's structure and ground state.", "In its magnetic order, a distortion shifts atoms by up to 0.03 Å, which is averaged out in the structure that is given.", "A U works against bonds between atoms of Mo or W, and favours moments in their place. In this crystal, atoms of Mo or W have moments, and their polyhedra share edges or faces. Not all such neighbours really bond. But if these do, their moments, their couplings and the gap may be false, and a form with shorter bonds may be more stable. An oxide may also seem much more stable than it is: of 36 with such moments, the U lowered the energy above the hull in 28, and by over 100 meV per atom in 11."]}, "run_times": {"this_property": ["Our DFT code, r²SCAN+U single point with Bader charges (16 atoms, 240 k-points, spin-polarised): 68 s on 16 vCPUs (Intel Xeon)."]}}